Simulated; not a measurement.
{"formula": "Y3US6", "space_group": "P2_1/m", "property": "band gap", "method": {"name": "HSE06, without phonons or spin–orbit coupling", "program": "dft", "known_error": "We have no test on such magnets, and in our tests on four magnetic dioxides of actinides HSE06 missed the measured gap by 0.3 eV on average."}, "notes": ["Whether the gap is direct is judged in the zone of the magnetic cell, which is twice as large as the crystal's primitive cell and folds its bands.", "HSE06 with spin–orbit coupling isn't set up here for magnets.", "Spin–orbit coupling, which is left out, splits a partly filled f shell, and may change this gap markedly.", "The remaining notes are on the crystal's structure and ground state.", "A partly filled 5f shell has several states in r²SCAN, and a calculation can end in one that is up to 0.1 eV per atom above the lowest, with another gap and another ranking of the magnetic orders.", "The ground state's moments on uranium are the spins alone, without the orbital moments that spin–orbit coupling brings. The real moments on uranium, and their order, may be quite different, or they may vanish.", "r²SCAN puts the filled 5f levels of uranium too high and the empty ones too low, which can close a gap.", "The ground state's band edges weren't searched for again with spin–orbit coupling, so its gap with that may be too wide. The ground state's two gaps alone don't show whether spin–orbit coupling has inverted the bands.", "r²SCAN can give a metal moments that are too large, or that the real one lacks, and can choose the wrong order."], "caution": "The crystal's structure or ground state is in some doubt; see the notes after the results.", "structure": {"cell": {"a": 11.073, "b": 3.964, "c": 11.334, "beta": 108.63}, "sites": [["Y", "2e", 0.0627, 0.25, 0.1672], ["Y", "2e", 0.339, 0.25, 0.9143], ["Y", "2e", 0.8195, 0.25, 0.4976], ["U", "2e", 0.4512, 0.25, 0.3063], ["S", "2e", 0.0224, 0.25, 0.3875], ["S", "2e", 0.1043, 0.25, 0.9395], ["S", "2e", 0.3855, 0.25, 0.5377], ["S", "2e", 0.5819, 0.25, 0.904], ["S", "2e", 0.6939, 0.25, 0.2497], ["S", "2e", 0.7605, 0.25, 0.726]], "relaxed_in": "r²SCAN", "starting_structure": "a calculated one from the Alexandria database"}, "values": {"band_gap_eV": 0.25, "gap_type": "direct", "least_direct_gap_eV": 0.25, "band_gap_with_spin_orbit_eV": null}, "ground_state": {"method": "r²SCAN", "program": "dft", "energy_above_hull_meV_per_atom": 0, "band_gap_eV": 0.0, "band_gap_with_spin_orbit_eV": 0.12, "magnetic_order": "antiferromagnetic", "kind_of_order_is_decided_in_this_method": false}, "notes_on_the_results": {"notes": ["The remaining notes are on the crystal's structure and ground state.", "The magnetic order is undecided, since the lowest states are too close to rank with confidence.", "The ground state's bands, in r²SCAN, touch or overlap only slightly, and that functional can close a real gap."]}, "run_times": {"this_property": ["HSE06 single point with band energies, 4 runs (40 atoms, 6 k-points, spin-polarised): from 15 min (bands at 7 k-points) to 20 min (bands at 5 k-points) on 32 vCPUs (AMD EPYC), summing to 71 min.", "PBEsol+U single point, 2 runs (40 atoms, 6 k-points, spin-polarised): 31 s to 2.8 min each on 4 vCPUs (AMD EPYC).", "PBEsol+U search for the lowest filling of the orbitals (40 atoms, 6 k-points, spin-polarised, light settings): 2.7 min on 4 vCPUs (AMD EPYC).", "Together these used 38 vCPU-hours."]}}